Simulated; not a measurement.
{"formula": "ZrNb4", "space_group": "C2/m", "property": "relaxed structure and formation energy", "method": {"name": "r²SCAN", "program": "dft", "known_error": "On alloys and other crystals with few anions or none in our tests, it missed measured formation enthalpies by 0.05 eV per atom and volumes by 1.5% on average. Its competing phases and elements may have used any of our builds. Put on one zero, their energies agreed within 0.13 meV per atom in nine of ten, but about one magnetic run in fifty ended in another state."}, "notes": ["The hull is built from a list of measured and predicted phases of these elements, in the same method. Most of those were relaxed by a learned potential and then loosely by DFT, which in a few left the potential's cell as it was.", "In our tests the cohesive energies of 22 transition metals missed by 0.4 eV per atom on average, and a compound carries its elements' errors in proportion.", "The states at the Fermi level are averaged over about 0.1 eV.", "A label such as Nb1 counts that element's sites, in the structure's order.", "The formation energy is relative to ω-Zr (lower in r²SCAN than its usual form) and bcc Nb.", "Our list of phases has no other structure of this formula, so none was compared."], "structure": {"cell": {"a": 13.957, "b": 4.645, "c": 2.946, "beta": 98.01}, "sites": [["Zr", "2a", 0, 0, 0], ["Nb", "4i", 0.2032, 0, 0.7986], ["Nb", "4i", 0.3958, 0, 0.5593]], "relaxed_in": "r²SCAN", "before_relaxation": {"source": "a calculated one from the Alexandria database", "space_group": "P-1", "cell": {"a": 2.936, "b": 4.698, "c": 7.328, "alpha": 72.06, "beta": 82.65, "gamma": 89.69}, "sites": [["Zr", "1a", 0, 0, 0], ["Nb", "2i", 0.2026, 0.7965, 0.4065], ["Nb", "2i", 0.436, 0.6033, 0.7923]]}}, "values": {"formation_energy_eV_per_atom": 0.064, "energy_above_hull_meV_per_atom": 64, "cohesive_energy_eV_per_atom": 6.22, "band_gap_eV": 0.0, "states_at_fermi_level_per_eV_per_atom": 1.49, "unenhanced_sommerfeld_coefficient_mJ_per_K2_per_mol_of_atoms": 3.51, "density_g_per_cm3": 8.13, "volume_Å3_per_atom": 18.91, "magnetic_order": "none", "dimensions_of_bonding": 3, "is_polar": false, "nearest_neighbours_Å": {"Nb–Nb": 2.83, "Zr–Nb": 2.94}, "neighbours": {"Zr": "12 Nb at 2.94 to 3.42 Å and 2 Zr at 2.95 Å", "Nb1": "12 Nb at 2.83 to 3.41 Å and 2 Zr at 2.98 and 3.42 Å", "Nb2": "9 Nb at 2.83 to 3.41 Å and 4 Zr (2 at 2.94 and 2 at 3.30 Å)"}, "lowest_mixture_of_other_formulas": [{"formula": "Nb", "share_of_atoms": 0.8}, {"formula": "Zr", "share_of_atoms": 0.2}], "energy_above_that_mixture_meV_per_atom": 64}, "notes_on_the_results": {"notes": ["DFT reaches this structure both by itself and after a learned potential has taken the relaxation's first steps. No distortion of lower symmetry was looked for, except any that an order of spins or orbitals brings, so the crystal may be unstable against one.", "The crystal's relaxation began in space group P-1 with 5 atoms in the primitive cell, and ended within 0.03 Å of the higher symmetry of space group C2/m.", "The relaxed crystal is itself among the listed phases, one from Alexandria.", "No lower state came from starting with parallel or opposed spins."]}, "run_times": {"relaxation_and_ground_state": ["The learned potential PET-MAD, first guess at the structure, which DFT may not use (5 atoms): 16 s on 4 vCPUs (AMD EPYC).", "r²SCAN single point, 13 runs: from 8 s (5 atoms, 400 k-points, light settings) to 54 s (5 atoms, 400 k-points, spin-polarised, light settings) on 4 vCPUs, summing to 6.7 min.", "r²SCAN relaxation, 2 runs (5 atoms): 16 s (180 k-points, 7 steps) and 33 s (420 k-points, 9 steps) on 4 vCPUs.", "r²SCAN relaxation (5 atoms, 972 k-points, 8 steps): 32 s on 16 vCPUs (AMD EPYC).", "r²SCAN single point with band energies (5 atoms, 490 k-points, bands at 1,090 k-points): 3 s on one H100 GPU.", "Together these used 39 vCPU-minutes and 3 s of an H100."]}}